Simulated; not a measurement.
{"material": "amorphous In₆₀Ge₂₆Sn₁₄ oxide", "nominal_atomic_percent": {"Ge": 9.63, "In": 22.22, "O": 62.96, "Sn": 5.19}, "how_its_cells_were_made": "The learned potential PET-MAD-S 1.6 cooled 6 melts of about 99 atoms (starting temperature 3300 to 3800 K) at 73 to 83 K/ps, with its pressure corrected to DFT's, to 45% of their starting temperature, and then to 300 K in a few ps. VASP, in r²SCAN+rVV10 without spin, then relaxed each glass's atoms and volume at 0 K. Springs kept the hot anions from pairing. So fast a quench leaves more disorder than a real glass has, and the composition may really crystallise or unmix.", "cell": "Number 5 of 6. One cell's values scatter about the glass's.", "atoms_in_the_cell": {"Ge": 10, "In": 22, "O": 63, "Sn": 5}, "structure": {"method": "A learned potential's quench, last relaxed in r²SCAN+rVV10 by our DFT code.", "cubic_cell_side_angstrom": 10.719, "positions_angstrom": {"Ge": [[8.03, 7.28, 10.62], [10.59, 5.42, 4.37], [7.58, 8.9, 5.67], [0.3, 5.04, 10.4], [7.05, 2.2, 2.96], [4.03, 4.3, 7.65], [1.79, 6.14, 6.45], [1.11, 3.19, 1.88], [7.23, 10.24, 0.59], [5.11, 6.32, 3.47]], "In": [[6.69, 4.68, 0.6], [10.66, 9.04, 10.23], [4.1, 3.3, 4.16], [3.32, 5.18, 0.07], [2.46, 1.0, 9.31], [8.43, 3.61, 8.08], [5.9, 6.55, 8.04], [9.12, 1.95, 0.56], [2.57, 8.6, 8.08], [9.21, 9.62, 2.76], [5.71, 2.19, 9.44], [5.18, 10.04, 3.25], [9.62, 6.64, 7.62], [6.67, 1.26, 5.88], [8.12, 6.54, 2.96], [10.41, 9.74, 6.23], [3.82, 9.03, 0.37], [1.42, 0.01, 2.96], [5.55, 9.77, 8.22], [0.74, 3.45, 7.69], [10.25, 2.07, 4.56], [1.25, 7.2, 1.94]], "O": [[3.67, 10.53, 7.69], [5.38, 1.5, 2.73], [2.75, 2.7, 2.69], [4.44, 1.97, 5.68], [1.67, 4.88, 1.37], [1.75, 8.69, 3.33], [1.62, 1.56, 7.54], [7.03, 1.23, 10.71], [6.89, 3.87, 9.45], [4.5, 7.96, 3.6], [4.2, 5.53, 8.9], [5.66, 9.59, 1.25], [0.18, 9.24, 1.57], [2.48, 4.48, 6.75], [7.78, 0.33, 2.21], [4.0, 2.74, 8.38], [4.33, 0.74, 10.28], [3.33, 7.23, 6.49], [4.4, 8.29, 9.12], [8.1, 1.81, 4.31], [7.92, 8.45, 3.91], [9.91, 2.79, 6.51], [2.02, 2.11, 0.37], [6.45, 6.39, 4.63], [7.79, 5.62, 7.23], [9.13, 7.76, 9.35], [6.55, 6.62, 10.01], [1.69, 4.42, 9.43], [3.27, 10.6, 1.91], [1.99, 9.62, 9.88], [1.73, 9.46, 6.25], [1.06, 7.1, 7.78], [1.59, 1.36, 4.69], [1.59, 6.47, 4.72], [10.28, 10.54, 4.29], [6.13, 6.12, 2.05], [8.05, 8.54, 1.16], [0.06, 5.34, 6.2], [8.35, 10.44, 6.54], [7.15, 9.54, 9.57], [9.27, 1.99, 9.1], [10.34, 10.0, 8.32], [6.35, 10.14, 5.0], [0.42, 6.77, 0.03], [0.09, 1.69, 2.29], [7.08, 3.09, 6.63], [7.79, 3.18, 1.73], [9.17, 10.61, 10.69], [3.17, 7.13, 0.95], [0.43, 3.88, 3.65], [9.97, 4.88, 8.89], [6.22, 3.6, 3.93], [10.4, 3.66, 0.67], [4.72, 3.58, 0.59], [8.51, 5.89, 0.91], [6.58, 0.87, 7.98], [3.8, 5.26, 3.7], [10.28, 6.64, 3.11], [5.2, 5.01, 6.57], [3.67, 10.16, 4.71], [9.18, 8.03, 6.12], [8.77, 5.04, 4.39], [6.43, 8.3, 6.94]], "Sn": [[7.06, 4.7, 5.49], [2.86, 0.72, 6.07], [3.85, 1.76, 1.27], [2.88, 8.31, 4.83], [8.53, 0.16, 8.66]]}}, "density": {"method": "The volume that VASP's r²SCAN+rVV10 gave after the learned potential's quench.", "known_error": "It was 4% from the measured density (root mean square) in 45 oxide glasses and dense films.", "g_per_cm3": 6.55}, "thermal_conductivity": {"method": "Calculated by the harmonic theory of Allen and Feldman, in r²SCAN+rVV10 without spin, by our plane-wave PAW DFT code. That relaxed the cell's atoms again at its volume, to 0.003 eV/Å, and found its force constants by perturbation theory, at 500 eV and Γ. They were interpolated to 4×4×4 wavevectors, with the long-ranged forces of the Born charges. A mode's diffusivity sums its couplings to the others by the heat flux, and we gave that sum's delta function a Gaussian's standard deviation of 1.1 meV, which is four spacings of the lower half of the modes. The modes have Bose–Einstein statistics, and the structure is frozen at every temperature. Anharmonicity, the long free paths of sound waves, any electrons' heat and a film's interfaces are left out.", "known_error": "It usually reads low, and it failed its check on films. For about 55 bulk oxide glasses at room temperature, it gave a median 0.8 of the measured value, and 0.65 to 1.1 for eight in ten. About a quarter of those were measured as diffusivities, which we multiplied by our own heat capacities. For 19 oxide and nitride films the median was 0.8 too, but that range was 0.5 to 1.6, and it predicted the changes between one laboratory's films no better than assuming none. In–Zn and In–Ga–Zn oxides read 0.45 to 0.75, and no oxide of Hf or Zr could be checked. Other temperatures are nearly unchecked, and the cold values can be much lower still, as Si₃N₄'s was at 100 K.", "at_300_k_w_per_m_k": 0.8, "along_x_y_and_z_at_300_k_w_per_m_k": [0.814, 0.762, 0.825], "by_temperature_w_per_m_k": {"100 K": 0.441, "150 K": 0.585, "200 K": 0.684, "250 K": 0.752, "300 K": 0.8, "400 K": 0.859, "500 K": 0.891, "600 K": 0.91}}, "dielectric_response": {"method": "Perturbation theory in r²SCAN+rVV10 by our DFT code, on a shifted 2×2×2 mesh, with the ions' part from the harmonic modes at Γ. One soft mode can dominate that part in a cell.", "known_error": "These weren't themselves checked against measurements. In 356 oxide cells both constants were a median 2% above those of a method in VASP, whose static constant erred by about 25% against measured oxides. That one was 1.6 to 1.8 times too high for five of nine films with much La or Zr, and only 0.4 to 0.6 of the four highest measured constants, those of Nb₂O₅, SrTa₂O₆, LaLuO₃ and a bismuth borate.", "electronic_dielectric_constant": 4.23, "static_dielectric_constant": 15.3, "mean_born_charges_e": {"Ge": 3.7, "In": 3.36, "O": -2.08, "Sn": 4.01}}, "run_times": ["r²SCAN+rVV10 relaxation, perturbation theory with a field and Allen–Feldman sums in our DFT code (100 atoms): 612 s on 16 vCPUs (AMD EPYC)."]}